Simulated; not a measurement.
{"formula": "CdGaAsS", "space_group": "R3m", "property": "point defect", "of": {"defect": "Si on Ga's site"}, "method": {"name": "r²SCAN supercell at one k-point, searched from several starting structures in PBEsol, corrected for its size, and set against HSE06's band edges", "program": "VASP 6.6.1, with our DFT code for the band edges and the permittivity, and pydefect 0.10.1 for the correction"}, "notes": ["Charges from +1 to −1 were calculated, in a supercell of 48 atoms whose images lie 10.8 Å apart. There, at one mean-value k-point, away from Γ, VASP relaxed twelve defect structures with PBEsol, and then, with r²SCAN, the best at each charge that the defect held. A relaxation stops, often at its first step in the second functional, once it is predicted to gain under 4 meV more in the first or 8 meV in the second, and that gain is counted. One that runs out of steps may have up to 50 meV left. The size correction (after Kumagai and Oba) uses a static permittivity of 11.3 to 11.7 by axis.", "Only the nearest neighbours are listed, so longer bonds may be left out."], "caution": "Some of these results are doubtful; see the notes after them.", "values": {"host_band_gap_eV": 1.39, "stable_charges": [1, 0], "transition_levels": [{"charges": "+1/0", "above_valence_band_eV": 1.38, "below_conduction_band_eV": 0.01, "kind": "shallow donor"}], "formation_energy_with_fermi_level_at_valence_band_top_eV": {"+1": -0.68, "0": 0.7}, "formation_energy_with_fermi_level_in_mid_gap_eV": 0.02, "growth_for_these_energies": {"favours_the_defect": "most", "chemical_potentials_from_elements_at_0_K_eV": {"Si": 0.0, "Ga": -0.66}, "in_equilibrium_with": ["the phases into which the crystal would decompose, in its place", "solid GaAs from the Materials Project", "solid SiAs (structure by analogy)"]}}, "structure": {"cell": {"a": 4.05, "c": 20.212}, "sites": [["Cd", "3a", 0, 0, 0], ["Ga", "3a", 0, 0, 0.4996], ["As", "3a", 0, 0, 0.8709], ["S", "3a", 0, 0, 0.3844]], "relaxed_in": "r²SCAN", "starting_structure": "a calculated one, made by putting other elements into a structure from the Materials Project or the Crystallography Open Database and relaxing it with the learned potential PET-OMat"}, "ground_state": {"method": "r²SCAN", "program": "our DFT code", "energy_above_hull_meV_per_atom": 12, "magnetic_order": "none"}, "notes_on_the_results": {"notes": ["Aligned by the mean electrostatic potential, HSE06's valence-band top lies 0.21 eV below r²SCAN's, and its conduction-band bottom 0.20 eV above r²SCAN's, whose gap is 0.98 eV with the supercell's settings. Unless it is said below, a deep level stays put while those edges move, so its depth changes by that edge's shift.", "The level (+1/0) is shallow: no deeper state of its electron was found by a search that began in PBEsol, and a hydrogen-like model with a calculated band mass of 0.094 free-electron masses binds it by under 0.01 eV.", "At a charge of +1, it has 1 S at 2.17 Å and 3 As at 2.40 Å, where Ga had 1 S at 2.33 Å and 3 As at 2.46 Å.", "These energies put the crystal 12 meV per atom above its competing phases of other formulas, which is within the functional's error, so it is taken as level with them, which narrows the chemical potentials' range or fixes them.", "With the Fermi level at the valence-band top, the formation energy is 3.69 eV at a charge of −1. By these runs that charge is never stable, and in a larger cell the defect may not keep it.", "With the Fermi level less than 0.68 eV above the valence-band top its energy is below zero, so it would form until it had pushed the Fermi level back.", "The remaining notes are on the crystal's structure and ground state.", "At its size, the gap in r²SCAN is typically 20 to 40% too narrow, by our tests, and can be under half the real one."], "on_the_method": {"known_error": "Twenty donors' levels were 0.15 eV from measured ones on average, but the seven deeper than 0.1 eV were 0.4 off and the worst 1.4; formation energies were 0.5 eV off for Schottky and Frenkel pairs, nearly all in halides, and a like calculation of neutral oxygen vacancies was 0.8 eV off."}}, "run_times": {"this_property": ["Our DFT code, r²SCAN single point (4 atoms, 108 k-points): 4 s on 4 vCPUs (AMD EPYC 9R45).", "Our DFT code, HSE06 single point with band energies (4 atoms, 196 k-points, bands at 2 k-points): 58 s on 16 vCPUs (Intel Xeon).", "Our DFT code, r²SCAN single point with band energies (4 atoms, 196 k-points, bands at 4 k-points): 4 s on 4 vCPUs (AMD EPYC).", "Our DFT code, r²SCAN DFPT Γ-point phonons, permittivity and Born charges with their ground state (4 atoms, 256 k-points, further k-points of its own for the field's response): 25 s on 16 vCPUs (AMD EPYC).", "pydefect, finite-size charge corrections, 11 runs: 1 to 2 s each on 4 vCPUs (AMD EPYC), summing to 18 s.", "Its runs, timed or not, include those on the perfect crystal, and any on an element, but not those behind its hull of competing phases."]}}